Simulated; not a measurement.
{"step": "SiH3OCH(CH3)2* → SiH2OCH(CH3)2* + H*", "face": "C49-TiSi₂(021)", "about": "Part of a network of reactions for the thermal atomic layer deposition of TiSi2 on itself. The slab was cut from the crystal at rev-vdW-DF2's lattice (a = 3.537, b = 13.585, c = 3.572 Å), and is 8.6 Å thick, with its lowest 56% of atoms held and Si outermost. In rev-vdW-DF2 it had the lowest surface energy, by only 0.1%, of 34 endings of 9 low-index faces that aren't polar, each in its smallest cell, at chemical potentials midway between those of the film's equilibria with its two neighbouring solids. In rev-vdW-DF2's tests of this slab with Cl, CO and an adatom, a finer k-mesh than the energies' moved an energy of adsorption by up to 0.010 eV (0.7%), a wider cell (where the site was the same) by 0.01 eV (0.8%), and more held layers by 0.04 eV (3.3%), where the percentages are of those energies' mean size. By rev-vdW-DF2's static energies this ending would take up more Si even at the film's Si-poor limit, so a lone fragment here binds to a face that would probably be partly covered. The solid TiSi2 of a cycle's reactions is the usual form, against which this one's static energy is -0.015 eV an atom in rev-vdW-DF2. The film is taken to be this form of the crystal, though it may grow in another, or be amorphous.", "method": "Plane-wave PAW DFT in our DFT code. rev-vdW-DF2 made the structures and vibrations, from starts that learned potentials proposed, and r²SCAN+rVV10, optB88-vdW and RPBE are single points on those structures. optB88-vdW is close kin to rev-vdW-DF2, so their agreement shows little, and RPBE has no dispersion, so it binds large fragments too weakly. A star marks what is adsorbed. Each fragment is alone in its cell on a clean face, where a film that grows is crowded and rough. Energies are electronic, with no zero-point energy unless they say so. The slab is Ti30Si60, with its lowest 50 atoms held, in a cell of 1.36 nm² by 27.5 Å, with a dipole correction. Its k-mesh is 2×2 shifted for structures and 3×3 for energies, which are extrapolated from a Gaussian smearing of 0.2 eV. Each energy had a search for lower electronic states. rev-vdW-DF2's also tested for a magnet, and the other methods have spin only where it found one. Wavenumbers are with the slab held still, so by the reduced mass the stretch of a bond to one of its atoms is too low, by up to about half where that atom is much the lighter. Reactants and products are each at their lowest found, and apart, from runs that aren't among those timed here. For a metal complex that any cycle doses, a whole silane, H2, O2, O3 and N2O, that is only among the forms in which it lands from the gas. Free molecules and solids were relaxed in rev-vdW-DF2 too, in cells and meshes of their own, and each method has one cutoff for them and the slab. Atoms count as bonded within 1.22 times the sum of their covalent radii plus 0.1 Å, and hollows of different stacking aren't told apart.", "search": "The learned potential PET-MAD began 18 scans and 40 guesses with the bonds half made, and refined the lowest, which it also tried at 24 other places. Another learned potential climbed from 32 copies of the lowest tops. DFT tried 4 of the lowest paths, and a lower one may exist. Moves between sites and conformers are taken to be faster than the step. One calculator jumped between all these structures, which is the likely cause of any warning on its trajectory's energy.", "known_errors": ["Against 15 barriers of small molecules on Ru, Rh, Ir and NiAl, derived from measurements (three are those of functionals that match molecular beams, one of them RPBE), the mean absolute error was 0.41 eV (46% of the mean size) in rev-vdW-DF2, 0.50 (55%) in r²SCAN+rVV10, 0.35 (39%) in optB88-vdW and 0.16 (18%) in RPBE. On average rev-vdW-DF2 put the 7 from the gas 0.56 eV (77%) too low, the 5 splittings on the surface 0.29 eV (31%) too low and the 3 recombinations 0.28 eV (22%) too high. In rev-vdW-DF2, 29 differences between them of over 0.2 eV (0.87 on average) were 58% off, and 86% had the right sign. So rev-vdW-DF2 missed our pass mark (0.2 eV and 25%, with differences under 50% off and 85% right in sign). RPBE met it. Trends between faces are barely tested. No measured case had a halogen, a precursor or a large ligand, or was on Mo or a silicide.", "A random 162 steps were searched again on PET-MAD alone, about three times as hard and from another seed. In rev-vdW-DF2 its top was over 0.1 eV lower (about 14% of a typical barrier) in 24, and that much higher in 11. Only 10 of the lower ones were converged saddles that lead to the products, and those were at most 0.5 eV lower.", "As a test of the program alone, VASP made r²SCAN+rVV10 single points on the same structures for 1099 steps of smaller fragments without spin. Its barriers differed from our DFT code's by a mean 0.004 eV (0.6% of their mean size), and by at most 0.03."], "outcome": "The top is a saddle that was converged on DFT's forces, with a negative curvature along its mode. DFT relaxations from its two sides gave the structures before and after it. Those could stop at 0.05 eV/Å, so either may be a shelf and no true minimum.", "top_above_the_reactants_eV": {"rev-vdW-DF2": 0.16, "r²SCAN+rVV10": 0.17, "optB88-vdW": 0.25, "RPBE": 0.22, "range": "0.09 eV, 45% of their mean size (0.09 eV without RPBE)"}, "top_above_the_free_molecule_eV": {"rev-vdW-DF2": -0.43, "r²SCAN+rVV10": -0.45, "optB88-vdW": -0.42, "RPBE": 0.49, "range": "0.94 eV, 210% of their mean size (0.03 eV without RPBE)", "signs": "differ, but only by RPBE's"}, "reaction_energy_eV": {"rev-vdW-DF2": -0.98, "r²SCAN+rVV10": -1.13, "optB88-vdW": -0.88, "RPBE": -0.85, "range": "0.28 eV, 29% of their mean size (0.25 eV without RPBE)", "signs": "agree"}, "rates": {"about": "By transition-state theory, at kT/h over the highest in free energy of the top and the two sides, with no tunnelling, diffusion or count of equivalent paths. Where two fragments meet, a constant is per site, and is to be multiplied by both coverages. The adsorbate's atoms vibrate harmonically on a rigid slab, with imaginary modes and those under 50 cm⁻¹ raised to that, which understates the entropy of what is loosely bound.", "°C": [200, 300, 400], "forward": {"rev-vdW-DF2_zero_point_change_to_the_top_eV": -0.07, "rev-vdW-DF2_prefactor_over_the_top_at_300_°C_per_s": "1.4e+12", "log10_rate_constant_per_s": {"rev-vdW-DF2": [11.2, 11.4, 11.5], "r²SCAN+rVV10": [11.1, 11.3, 11.4], "optB88-vdW": [10.3, 10.6, 10.8], "RPBE": [10.6, 10.8, 11.0], "range": [0.9, 0.8, 0.7], "range_without_RPBE": [0.9, 0.8, 0.7]}}, "backward": {"rev-vdW-DF2_zero_point_change_to_the_top_eV": -0.03, "rev-vdW-DF2_prefactor_over_the_top_at_300_°C_per_s": "7.2e+12", "log10_rate_constant_per_s": {"rev-vdW-DF2": [1.0, 3.1, 4.6], "r²SCAN+rVV10": [-0.7, 1.7, 3.4], "optB88-vdW": [1.1, 3.2, 4.7], "RPBE": [1.8, 3.7, 5.1], "range": [2.5, 2.0, 1.7], "range_without_RPBE": [1.8, 1.5, 1.3]}}, "from_the_gas": {"about": "Of an ideal gas that is trapped at every collision, and then either leaves or takes this step, on 15 sites a nm².", "collisions_per_site_and_s_at_10_Pa": [8500.0, 7700.0, 7100.0], "log10_chance_per_collision": {"rev-vdW-DF2": [-0.6, -1.2, -1.7], "r²SCAN+rVV10": [-0.5, -1.1, -1.5], "optB88-vdW": [-0.6, -1.3, -1.7], "RPBE": [-10.3, -9.3, -8.6], "range": [9.8, 8.2, 7.1], "range_without_RPBE": [0.1, 0.2, 0.2]}}}, "in_rev-vdW-DF2": {"apart": {"SiH3OCH(CH3)2*": "O to 1 Si", "SiH2OCH(CH3)2*": "Si to 1 Si and 1 Ti; H to 1 Ti", "H*": "H to 1 Si"}, "along_the_path": {"before": {"eV_against_the_top_on_the_structures_mesh": -0.09, "parting_Si12–H14_Å": 1.53, "bonded": "H to 1 Ti"}, "top": {"eV_against_the_top_on_the_structures_mesh": 0.0, "parting_Si12–H14_Å": 1.71, "bonded": "Si to 1 Ti; H to 1 Ti"}, "after": {"eV_against_the_top_on_the_structures_mesh": -0.06, "parting_Si12–H14_Å": 2.14, "bonded": "Si to 1 Si and 1 Ti; H to 1 Si and 1 Ti"}}, "at_the_top": {"bonds_to_the_slab_Å": {"Si12–Ti(s)": [2.96], "H14–Ti(s)": [1.86]}, "own_bonds_Å": {"C1–C5": 1.52, "C5–C7": 1.52, "C5–O11": 1.44, "O11–Si12": 1.65, "Si12–H13": 1.49, "Si12–H14": 1.71, "Si12–H15": 1.5}, "bader_charge_e": -0.25, "bader_charges_e": {"C1": 0.03, "C5": 0.49, "C7": 0.02, "O11": -1.35, "Si12": 2.47}, "work_function_eV": {"clean": 4.95, "with_it": 4.77}, "d_band_centre_of_the_bonded_atoms_when_clean_eV": 1.01, "largest_move_of_a_slab_atom_Å": 0.22, "wavenumbers_cm-1": "173i 24 48 65 82 86 163 215 221 266 327 377 408 454 514 655 692 741 796 857 885 899 917 1003 1099 1128 1155 1307 1313 1348 1364 1422 1427 1437 1449 1532 2066 2161 2806 2934 2940 2999 3012 3013 3019", "structure_Å": "C1 0.00 0.00 3.46; H2 -0.37 -0.87 2.90; H3 -0.77 0.78 3.44; H4 0.17 -0.30 4.51; C5 1.29 0.51 2.85; H6 1.09 0.80 1.79; C7 1.87 1.71 3.58; H8 2.79 2.07 3.09; H9 1.14 2.54 3.58; H10 2.11 1.45 4.62; O11 2.23 -0.58 2.84; Si12 3.61 -0.77 1.96; H13 4.16 -2.08 2.41; H14 2.81 -1.39 0.60; H15 4.58 0.33 2.30; Ti(s) 3.40 -0.59 -0.98"}}, "notes": ["SiH3OCH(CH3)2* is taken as it lands from the gas, with no full bond from its Si to the slab. A form with one may be much lower, and may be the one in which it lands on another face.", "In RPBE the reactant lies above the free molecule at this structure, so that method's rates here mean little."], "run_times": ["a search for a fragment's poses with the learned potential PET-MAD (105 atoms): 1,813 s on 16 vCPUs (Intel Xeon).", "a search for a step's saddles with the learned potential PET-MAD (105 atoms): 3,829 s on 16 vCPUs (Intel Xeon).", "rev-vdW-DF2 search for a saddle and its ends in our DFT code, with the learned potential PET-MAD choosing the steps, 2 runs (105 atoms): 1,150 to 1,777 s each on 16 vCPUs (Intel Xeon).", "rev-vdW-DF2 relaxation of a slab in our DFT code (90 atoms): 52 s on 16 vCPUs (Intel Xeon).", "rev-vdW-DF2 single point on a slab in our DFT code, with a search for lower electronic states, 3 runs (90 to 105 atoms): 22 to 449 s each on 16 vCPUs (AMD EPYC).", "r²SCAN+rVV10 single point on a slab in our DFT code, with a search for lower electronic states, 2 runs (90 to 105 atoms): 124 to 172 s each on 16 vCPUs (AMD EPYC).", "optB88-vdW single point on a slab in our DFT code, with a search for lower electronic states, 2 runs (90 to 105 atoms): 68 to 143 s each on 16 vCPUs (Intel Xeon).", "RPBE single point on a slab in our DFT code, with a search for lower electronic states, 2 runs (90 to 105 atoms): 38 to 95 s each on 16 vCPUs (AMD EPYC, Intel Xeon).", "searches for saddles and their ends with a learned potential, and not DFT (105 atoms): 20 s on one shared H100.", "rev-vdW-DF2 force constants of an adsorbate by finite differences in our DFT code, 3 runs (105 atoms): 382 to 811 s each on 16 vCPUs (AMD EPYC)."]}